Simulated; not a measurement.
{"formula": "Sr2Ag2Sn", "space_group": "C2/c", "property": "surface energy and work function", "of": {"face": "(0 0 1)", "terminations": ["half a plane of Sr, with Sn at 0.85 Å beneath it as cut", "half a plane of Sr, with 2 Ag at 1.30 Å beneath it as cut"]}, "method": {"name": "r²SCAN on a slab", "program": "dft", "known_error": "In our r²SCAN tests, work functions were 0.2 eV too low on average and up to 0.7 (37 faces of 16 crystals), and five elements' mean surface energies within 21% of measurement; compounds' are untested."}, "notes": ["The surface stress is rough: in our test on one face of a metal, it went from 0.8 to 1.9 N/m with the mesh and the thickness.", "The cut leaves half of one plane on each side, and a face that ends in a whole plane can have very different values.", "The cut breaks 15.5 Sr–Ag (3.27 to 3.39 Å), 9.3 Sr–Sn (3.53 to 3.77 Å), 7.7 Sr–Sr (3.86 to 4.04 Å) and 6.2 Ag–Sn (2.94 to 2.99 Å) bonds per nm², for the two new faces together.", "The slab's two sides differ, so its energy and stress are their means, and any pair of numbers is in the order of the terminations.", "The slab is bare and stoichiometric. A learned potential (PET-OMat) chose its cut and starting positions, from which r²SCAN relaxed it, with its middle held. A reconstruction may have been missed, and no other thickness was tried.", "The values leave out spin–orbit coupling."], "values": {"mean_surface_energy_J_per_m2": 0.8, "work_function_eV": [3.09, 2.88], "mean_tensile_surface_stress_averaged_over_directions_N_per_m": 0.5, "outer_atoms_move_out_from_slab_middle_A": [{"Sr": -0.12}, {"Sr": -0.19}]}, "structure": {"cell": {"a": 10.635, "b": 6.08, "c": 8.901, "beta": 104.94}, "sites": [["Sr", "8f", 0.1506, 0.1449, 0.1507], ["Ag", "8f", 0.1357, 0.3661, 0.4955], ["Sn", "4e", 0, 0.6692, 0.25]], "relaxed_in": "r²SCAN", "starting_structure": "a calculated one from the Open Quantum Materials Database", "slab": {"atoms": 40, "thickness_A": 17.2, "surface_cell": {"a": 6.08, "b": 10.64, "gamma": 90.0}}}, "ground_state": {"method": "r²SCAN", "program": "dft", "energy_above_hull_meV_per_atom": 10, "magnetic_order": "none"}, "notes_on_the_results": {"notes": ["Another cut of this face gives 0.72 J/m², as the mean of its two sides.", "Another cut of this face gives 0.84 J/m²."]}, "run_times": {"this_property": ["The learned potential PET-OMat, first guess at the structure, which DFT may not use (10 atoms): 8 s on 4 vCPUs (AMD EPYC).", "The learned potential PET-OMat, screening and relaxations of candidate slabs, 3 runs (at most 112 atoms): from 34 s (1 face) to 4.6 min (15 faces) on 16 vCPUs, summing to 6.2 min.", "r²SCAN relaxation in a fixed cell, 6 runs (cell with vacuum): from 70 s (20 atoms, 36 k-points, 4 steps) to 3.3 min (40 atoms, 24 k-points, 5 steps) on 16 vCPUs (Intel Xeon), summing to 14 min.", "r²SCAN single point, 10 runs: from 35 s (10 atoms, 648 k-points) to 3.6 min (40 atoms, 54 k-points, cell with vacuum) on 16 vCPUs, summing to 18 min.", "Together these used 10 vCPU-hours.", "These runs were for 6 cuts of its faces together."]}}